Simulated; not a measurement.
{"formula": "Sr2PtSn2", "space_group": "C2/m", "property": "surface energy and work function", "of": {"face": "(0 0 1)", "termination": "SrSn, with Sr at 2.21 Å beneath it as cut"}, "method": {"name": "r²SCAN on a slab", "program": "dft", "known_error": "In our r²SCAN tests, work functions were 0.2 eV too low on average and up to 0.7 (37 faces of 16 crystals), and five elements' mean surface energies within 21% of measurement; compounds' are untested."}, "notes": ["The surface stress is rough: in our test on one face of a metal, it went from 0.8 to 1.9 N/m with the mesh and the thickness.", "The slab is bare and stoichiometric. A learned potential (PET-OMat) chose its cut and starting positions, from which r²SCAN relaxed it. A reconstruction may have been missed, and no other thickness was tried.", "The values leave out spin–orbit coupling."], "structure": {"cell": {"a": 11.743, "b": 4.741, "c": 11.616, "beta": 117.38}, "sites": [["Sr", "4i", 0.0008, 0, 0.1684], ["Sr", "4i", 0.1886, 0, 0.6146], ["Pt", "4i", 0.2804, 0, 0.1581], ["Sn", "4i", 0.3325, 0, 0.9442], ["Sn", "4i", 0.4857, 0, 0.6205]], "relaxed_in": "r²SCAN", "starting_structure": "a calculated one from the Alexandria database", "slab": {"atoms": 20, "thickness_A": 20.6, "surface_cell": {"a": 4.74, "b": 6.33, "gamma": 68.0}}}, "values": {"surface_energy_J_per_m2": 0.7, "work_function_eV": 3.01, "tensile_surface_stress_averaged_over_directions_N_per_m": 0.5, "outer_atoms_move_out_from_slab_middle_A": {"Sn": -0.06, "Sr": 0.11}}, "ground_state": {"method": "r²SCAN", "program": "dft", "energy_above_hull_meV_per_atom": 20, "magnetic_order": "none"}, "notes_on_the_results": {"notes": ["The cut breaks 14.4 Sr–Sn (3.48 Å), 10.8 Sr–Sr (3.98 to 4.28 Å) and 3.6 Sn–Sn (2.97 Å) bonds per nm², for the two new faces together."]}, "run_times": {"this_property": ["The learned potential PET-OMat, first guess at the structure, which DFT may not use (10 atoms): 9 s on 4 vCPUs (Intel Xeon).", "The learned potential PET-OMat, screening and relaxations of candidate slabs, 3 runs (at most 112 atoms): from 32 s (1 face) to 3.1 min (14 faces) on 16 vCPUs (Intel Xeon), summing to 4.2 min.", "r²SCAN relaxation in a fixed cell, 3 runs (cell with vacuum): from 56 s (20 atoms, 64 k-points, 5 steps) to 1.7 min (50 atoms, 16 k-points, 10 steps) on 16 vCPUs, summing to 3.8 min.", "r²SCAN single point, 6 runs: from 27 s (20 atoms, 144 k-points, cell with vacuum) to 61 s (30 atoms, 72 k-points, cell with vacuum) on 16 vCPUs (AMD EPYC), summing to 4.5 min.", "Together these used 3.3 vCPU-hours.", "These runs were for 3 cuts of its faces together."]}}